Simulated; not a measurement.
{"step": "Mo((CH3)3CN)2Cl2* + Zn(C2H5)2* → Mo((CH3)3CN)2Cl* + Zn(C2H5)2Cl*", "face": "Mo(110)", "about": "Part of a network of reactions for the thermal atomic layer deposition of Mo on itself. The slab was cut from the crystal at rev-vdW-DF2's lattice (a = 3.149 Å), and is 6.7 Å thick, with its lowest 50% of atoms held. In rev-vdW-DF2's tests of this slab with Cl, CO and an adatom, a finer k-mesh than the energies' moved an energy of adsorption by up to 0.03 eV (1.5%), a wider cell (where the site was the same) by 0.02 eV (0.8%), and more held layers by 0.02 eV (0.9%), where the percentages are of those energies' mean size. ", "method": "Plane-wave PAW DFT in our DFT code. rev-vdW-DF2 made the structures and vibrations, from starts that learned potentials proposed, and r²SCAN+rVV10, optB88-vdW and RPBE are single points on those structures. optB88-vdW is close kin to rev-vdW-DF2, so their agreement shows little, and RPBE has no dispersion, so it binds large fragments too weakly. A star marks what is adsorbed. Each fragment is alone in its cell on a clean face, where a film that grows is crowded and rough. Energies are electronic, with no zero-point energy unless they say so. The slab is Mo100, with its lowest 50 atoms held, in a cell of 1.75 nm² by 25 Å, with a dipole correction. Its k-mesh is 2×2 shifted for structures and 3×3 for energies, which are extrapolated from a Gaussian smearing of 0.2 eV. Each energy had a search for lower electronic states. rev-vdW-DF2's also tested for a magnet, and the other methods have spin only where it found one. Wavenumbers are with the slab held still, so by the reduced mass the stretch of a bond to one of its atoms is too low, by up to about half where that atom is much the lighter. Reactants and products are each at their lowest found, and apart, from runs that aren't among those timed here. For a metal complex that any cycle doses, a whole silane, H2, O2, O3 and N2O, that is only among the forms in which it lands from the gas. Atoms count as bonded within 1.22 times the sum of their covalent radii plus 0.1 Å, and hollows of different stacking aren't told apart.", "search": "The learned potential PET-MAD began 36 scans and 80 guesses with the bonds half made, and refined the lowest. A second search began from a low pose of Mo((CH3)3CN)2Cl2* that DFT had relaxed. DFT tried 1 of the lowest paths, and a lower one may exist. Moves between sites and conformers are taken to be faster than the step. One calculator jumped between all these structures, which is the likely cause of any warning on its trajectory's energy.", "known_errors": ["Against 15 barriers of small molecules on Ru, Rh, Ir and NiAl, derived from measurements (three are those of functionals that match molecular beams, one of them RPBE), the mean absolute error was 0.41 eV (46% of the mean size) in rev-vdW-DF2, 0.50 (55%) in r²SCAN+rVV10, 0.35 (39%) in optB88-vdW and 0.16 (18%) in RPBE. On average rev-vdW-DF2 put the 7 from the gas 0.56 eV (77%) too low, the 5 splittings on the surface 0.29 eV (31%) too low and the 3 recombinations 0.28 eV (22%) too high. In rev-vdW-DF2, 29 differences between them of over 0.2 eV (0.87 on average) were 58% off, and 86% had the right sign. So rev-vdW-DF2 missed our pass mark (0.2 eV and 25%, with differences under 50% off and 85% right in sign). RPBE met it. Trends between faces are barely tested. No measured case had a halogen, a precursor or a large ligand, or was on Mo or a silicide.", "In all 26 whole reactions that were checked against tabulated enthalpies (of metal halides, carbonyls and RuO₄), all four methods put the way from the gaseous precursor to the film too far uphill, by a mean 1.6 to 1.9 eV a molecule (47% to 57% of the mean size). Their spread doesn't show this error, and how it's shared among the steps is unknown.", "A random 162 steps were searched again on PET-MAD alone, about three times as hard and from another seed. In rev-vdW-DF2 its top was over 0.1 eV lower (about 14% of a typical barrier) in 24, and that much higher in 11. Only 10 of the lower ones were converged saddles that lead to the products, and those were at most 0.5 eV lower.", "As a test of the program alone, VASP made r²SCAN+rVV10 single points on the same structures for 1099 steps of smaller fragments without spin. Its barriers differed from our DFT code's by a mean 0.004 eV (0.6% of their mean size), and by at most 0.03."], "outcome": "On the lowest proposed path DFT couldn't converge this step's saddle, so the barrier is only an estimate, which may be too high or too low. The top is no stationary point: DFT relaxed it with its reacting coordinates held where PET-MAD's path was highest, and with springs on any other bond within the adsorbate that was about to part. ", "in_rev-vdW-DF2": {"apart": {"Mo((CH3)3CN)2Cl2*": "Mo to 3 Mo; N to 1 Mo (×2); Cl to 3 Mo (×2)", "Zn(C2H5)2*": "Zn to 4 Mo; C to 1 Mo; H to 1 Mo", "Mo((CH3)3CN)2Cl*": "Mo to 4 Mo; N to 1 Mo; N to 2 Mo; Cl to 2 Mo"}, "at_the_top": {"bonds_to_the_slab_Å": {"Mo1–Mo(s)": [2.38, 2.51, 2.77, 3.22], "N15–Mo(s)": [2.15, 2.25], "N29–Mo(s)": [2.15, 2.32], "Cl30–Mo(s)": [2.55, 2.69, 2.69], "Cl31–Mo(s)": [2.6], "Zn32–Mo(s)": [2.68, 2.68, 2.87], "C33–Mo(s)": [2.42], "H35–Mo(s)": [2.04]}, "own_bonds_Å": {"C2–C6": 1.53, "C6–C7": 1.54, "C6–C11": 1.54, "Mo1–N15": 2.08, "C6–N15": 1.5, "C16–C20": 1.54, "C20–C21": 1.53, "C20–C25": 1.53, "Mo1–N29": 2.0, "C20–N29": 1.49, "Mo1–Cl30": 2.87, "Cl31–Zn32": 2.18, "Zn32–C33": 2.1, "C33–H35": 1.15, "C33–C36": 1.52, "Zn32–C40": 2.04, "C40–C43": 1.53}, "bader_charge_e": -2.46, "bader_charges_e": {"Mo1": 0.86, "C2": -0.02, "C6": 0.33, "C7": 0.02, "C11": 0.01, "N15": -1.17, "C16": -0.01, "C20": 0.34, "C21": 0.01, "C25": 0.01, "N29": -1.2, "Cl30": -0.62, "Cl31": -0.59, "Zn32": 0.61, "C33": -0.37, "C36": 0.02, "C40": -0.34, "C43": 0.03}, "work_function_eV": {"clean": 4.84, "with_it": 3.76}, "d_band_centre_of_the_bonded_atoms_when_clean_eV": -0.2, "largest_move_of_a_slab_atom_Å": 0.24, "wavenumbers_cm-1": "20 39 58 69 71 78 84 87 97 101 104 110 114 119 123 128 138 143 154 159 172 182 188 199 203 205 213 224 234 237 242 253 259 263 278 289 304 317 350 366 366 367 378 396 421 442 466 481 495 501 517 531 554 585 751 769 854 876 879 880 885 890 894 899 902 921 930 959 974 993 996 998 999 1002 1125 1136 1141 1142 1175 1178 1181 1189 1199 1206 1302 1318 1327 1331 1334 1337 1349 1351 1360 1361 1372 1390 1394 1406 1410 1414 1415 1423 1426 1427 1432 1433 1435 1445 1447 1458 2309 2604 2683 2825 2875 2895 2899 2903 2910 2923 2947 2952 2954 2958 2960 2967 2974 2975 2977 2984 2985 2987 2994 3001 3003 3013 3030 3038"}}, "notes": ["Zn(C2H5)2Cl* has no energy, as it relaxed to Zn(C2H5)* + C2H5* + Cl*.", "Whatever has over nine atoms other than H is in a wider cell than the rest. Each energy is taken against its own cell's clean slab."], "run_times": ["a search for a fragment's poses with the learned potential PET-MAD (131 atoms): 2,173 s on 16 vCPUs (AMD EPYC).", "a search for a step's saddles with the learned potential PET-MAD, 2 runs (146 atoms): 2,801 to 3,579 s each on 16 vCPUs (Intel Xeon).", "rev-vdW-DF2 search for a saddle and its ends in our DFT code, with the learned potential PET-MAD choosing the steps, 2 runs (146 atoms): 2,026 to 2,768 s each on 16 vCPUs (AMD EPYC).", "rev-vdW-DF2 relaxation of a slab in our DFT code (100 atoms): 112 s on 16 vCPUs (AMD EPYC).", "rev-vdW-DF2 single point on a slab in our DFT code, with a search for lower electronic states, 2 runs (100 atoms): 64 to 610 s each on 16 vCPUs (AMD EPYC).", "r²SCAN+rVV10 single point on a slab in our DFT code, with a search for lower electronic states, 2 runs (100 to 146 atoms): 253 to 378 s each on 16 vCPUs (AMD EPYC).", "optB88-vdW single point on a slab in our DFT code, with a search for lower electronic states, 2 runs (100 to 146 atoms): 78 to 173 s each on 16 vCPUs (AMD EPYC).", "RPBE single point on a slab in our DFT code, with a search for lower electronic states, 2 runs (100 to 146 atoms): 63 to 92 s each on 16 vCPUs (AMD EPYC).", "rev-vdW-DF2 relaxation of a held top in our DFT code, with the learned potential PET-MAD choosing the steps (146 atoms): 222 s on 16 vCPUs (AMD EPYC).", "a run of our DFT code that needed more memory (146 atoms): 618 s on 16 vCPUs (Intel Xeon).", "rev-vdW-DF2 single point on a slab in our DFT code, with a search for lower electronic states (146 atoms): 865 s on 32 vCPUs (Intel Xeon).", "rev-vdW-DF2 force constants of an adsorbate by finite differences in our DFT code, 8 runs (146 atoms): 1,188 to 2,980 s each on 16 vCPUs (AMD EPYC, Intel Xeon)."]}